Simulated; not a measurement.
{"formula": "C17H11Cl2N3Zn", "space_group": "P-1", "property": "Bader charges", "method": {"name": "r²SCAN+rVV10, with Bader's analysis of the density", "program": "our DFT code", "known_error": "In our tests on over 100 crystals, our DFT code's and VASP's mean charges of an element differed by 0.01 e in the median, and by about 0.3 e at most, in perchlorates, where our DFT code's match a calculation with all the electrons."}, "notes": ["Sites are numbered by element in the order of the structure's list, and are given only where an element's atoms differ by 0.05 e or more.", "A Bader charge is not an oxidation state: in a salt it's usually smaller, and in an alloy it also counts how the atoms share the space.", "Our own script averages the atoms' charges, and gives any maximum of the density on a bond between two like atoms of a non-metal or metalloid to those atoms."], "caution": "The crystal's structure or ground state is in some doubt; see the notes after the results.", "values": {"mean_charges_e": {"Zn": 1.19, "C": 0.18, "N": -1.32, "H": 0.1, "Cl": -0.68}, "charges_of_unlike_sites_e": {"C1": 0.6, "C2": 0.51, "C3": 0.0, "C4": -0.01, "C5": 0.49, "C6": -0.03, "C7": -0.03, "C8": -0.01, "C9": -0.03, "C10": 0.59, "C11": -0.03, "C12": 0.54, "C13": -0.04, "C14": -0.03, "C15": 0.56, "C16": -0.04, "C17": -0.02, "N1": -1.34, "N2": -1.35, "N3": -1.25, "H1": 0.08, "H2": 0.12, "H3": 0.04, "H4": 0.09, "H5": 0.12, "H6": 0.1, "H7": 0.11, "H8": 0.14, "H9": 0.11, "H10": 0.09, "H11": 0.07}, "mean_basin_volumes_Å3": {"Zn": 12.0, "C": 10.0, "N": 13.9, "H": 6.5, "Cl": 34.3}}, "structure": {"cell": {"a": 7.911, "b": 8.242, "c": 12.808, "alpha": 74, "beta": 80.71, "gamma": 67.87}, "sites": [["Zn", "2i", 0.0844, 0.0204, 0.1628], ["C", "2i", 0.0513, 0.6585, 0.7596], ["C", "2i", 0.0738, 0.376, 0.1455], ["C", "2i", 0.1114, 0.5346, 0.1129], ["C", "2i", 0.1165, 0.0586, 0.5881], ["C", "2i", 0.1364, 0.8784, 0.6295], ["C", "2i", 0.1767, 0.5199, 0.7109], ["C", "2i", 0.2105, 0.2862, 0.4479], ["C", "2i", 0.2188, 0.106, 0.4937], ["C", "2i", 0.2421, 0.5509, 0.0281], ["C", "2i", 0.2614, 0.7473, 0.5733], ["C", "2i", 0.282, 0.5636, 0.6197], ["C", "2i", 0.2868, 0.2537, 0.0153], ["C", "2i", 0.3142, 0.327, 0.3555], ["C", "2i", 0.3325, 0.408, 0.9791], ["C", "2i", 0.3397, 0.9651, 0.4419], ["C", "2i", 0.431, 0.1892, 0.3035], ["C", "2i", 0.4441, 0.0136, 0.3452], ["N", "2i", 0.0369, 0.8291, 0.7216], ["N", "2i", 0.1594, 0.239, 0.0956], ["N", "2i", 0.3592, 0.7909, 0.4819], ["H", "2i", 0.022, 0.1599, 0.6294], ["H", "2i", 0.0424, 0.6442, 0.1528], ["H", "2i", 0.1227, 0.3898, 0.4893], ["H", "2i", 0.191, 0.3805, 0.7476], ["H", "2i", 0.271, 0.6751, 0.0015], ["H", "2i", 0.3092, 0.4647, 0.3215], ["H", "2i", 0.3511, 0.14, 0.978], ["H", "2i", 0.3832, 0.4606, 0.582], ["H", "2i", 0.4364, 0.4127, 0.9133], ["H", "2i", 0.4666, 0.0919, 0.694], ["H", "2i", 0.513, 0.2228, 0.23], ["Cl", "2i", 0.1637, 0.011, 0.879], ["Cl", "2i", 0.3232, 0.7737, 0.2052]], "relaxed_in": "r²SCAN+rVV10", "starting_structure": "a measured one from the Crystallography Open Database"}, "ground_state": {"method": "r²SCAN+rVV10", "program": "our DFT code", "energy_above_hull_meV_per_atom": 208, "magnetic_order": "none"}, "notes_on_the_results": {"notes": ["The remaining notes are on the crystal's structure and ground state.", "In our tests on crystals of molecules, so narrow a gap in r²SCAN+rVV10 was typically 25 to 40% narrower than HSE06's, which may itself be too narrow."]}, "run_times": {"this_property": ["Our DFT code, r²SCAN+rVV10 single point with Bader charges (68 atoms, 60 k-points): 62 s on 16 vCPUs (Intel Xeon)."]}}